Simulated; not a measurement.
{"formula": "RbKAgAs", "space_group": "Ama2", "property": "Bader charges", "method": {"name": "r²SCAN+rVV10, with Bader's analysis of the density", "program": "our DFT code", "known_error": "In our tests on over 100 crystals, our DFT code's and VASP's mean charges of an element differed by 0.01 e in the median, and by about 0.3 e at most, in perchlorates, where our DFT code's match a calculation with all the electrons."}, "notes": ["A Bader charge is not an oxidation state: in a salt it's usually smaller, and in an alloy it also counts how the atoms share the space.", "Our own script averages the atoms' charges, and gives any maximum of the density on a bond between two like atoms of a non-metal or metalloid to those atoms.", "The remaining notes are on the crystal's structure and ground state.", "The gap in r²SCAN+rVV10 is typically 20 to 30% too narrow, by our tests."], "values": {"mean_charges_e": {"Rb": 0.71, "K": 0.75, "Ag": -0.25, "As": -1.21}, "mean_basin_volumes_Å3": {"Rb": 28.6, "K": 23.5, "Ag": 30.4, "As": 39.9}}, "structure": {"cell": {"a": 6.051, "b": 7.967, "c": 10.158}, "sites": [["Rb", "4b", 0.25, 0.142, 0], ["K", "4b", 0.25, 0.1434, 0.3415], ["Ag", "4a", 0, 0, 0.6728], ["As", "4b", 0.25, 0.2553, 0.6689]], "relaxed_in": "r²SCAN+rVV10", "starting_structure": "a calculated one from the Open Quantum Materials Database"}, "ground_state": {"method": "r²SCAN+rVV10", "program": "our DFT code", "energy_above_hull_meV_per_atom": 6, "magnetic_order": "none"}, "run_times": {"this_property": ["Our DFT code, r²SCAN+rVV10 single point with Bader charges (8 atoms, 150 k-points): 24 s on 4 vCPUs (Intel Xeon)."]}}